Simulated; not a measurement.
{"formula": "HfMnAs2", "space_group": "P-6m2", "property": "Bader charges", "method": {"name": "r²SCAN, with Bader's analysis of the density", "program": "our DFT code", "known_error": "In our tests on over 100 crystals, our DFT code's and VASP's mean charges of an element differed by 0.01 e in the median, and by about 0.3 e at most, in perchlorates, where our DFT code's match a calculation with all the electrons."}, "notes": ["Sites are numbered by element in the order of the structure's list, and are given only where an element's atoms differ by 0.05 e or more.", "A Bader charge is not an oxidation state: in a salt it's usually smaller, and in an alloy it also counts how the atoms share the space.", "Our own script averages the atoms' charges, and gives any maximum of the density on a bond between two like atoms of a non-metal or metalloid to those atoms.", "Electrons between the atoms, as in an electride, count as an atom's unless the density has a maximum there.", "The values leave out spin–orbit coupling.", "The remaining notes are on the crystal's structure and ground state.", "r²SCAN can give a metal moments that are too large, or that the real one lacks, and can choose the wrong order."], "values": {"mean_charges_e": {"Hf": 1.71, "Mn": 0.95, "As": -1.33}, "charges_of_unlike_sites_e": {"As1": -0.85, "As2": -1.6, "As3": -1.44}, "mean_basin_volumes_Å3": {"Hf": 14.2, "Mn": 11.9, "As": 24.8}}, "structure": {"cell": {"a": 3.789, "c": 12.165}, "sites": [["Hf", "2g", 0, 0, 0.3655], ["Mn", "2h", "1/3", "2/3", 0.1235], ["As", "1a", 0, 0, 0], ["As", "1d", "1/3", "2/3", 0.5], ["As", "2i", "2/3", "1/3", 0.2365]], "relaxed_in": "r²SCAN", "starting_structure": "a calculated one from the Open Quantum Materials Database"}, "ground_state": {"method": "r²SCAN", "program": "our DFT code", "energy_above_hull_meV_per_atom": 98, "magnetic_order": "antiferromagnetic"}, "notes_on_the_results": {"notes": ["The remaining notes are on the crystal's structure and ground state.", "The crystal lies 98 meV per atom above another structure of this formula, one from our own calculations in space group P-3m1."]}, "run_times": {"this_property": ["Our DFT code, r²SCAN single point with Bader charges (16 atoms, 392 k-points, spin-polarised): 56 s on 16 vCPUs (Intel Xeon)."]}}